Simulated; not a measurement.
{"formula": "Mn3OF8", "space_group": "P-1", "property": "band gap", "method": {"name": "HSE06, without phonons or spin–orbit coupling", "program": "dft", "known_error": "In our tests on 44 magnetic insulators of 3d metals, HSE06 missed the measured gap, mostly an edge of absorption, by 0.7 eV on average, and was usually too wide."}, "notes": ["The least direct gap is taken within one spin.", "HSE06 can hold up moments and open a false gap in a compound that is really a metal, as many with one d electron or a mixed valence are.", "Coordinates of k are in the reciprocal axes of the conventional cell.", "The remaining notes are on the crystal's structure and ground state.", "r²SCAN+U can choose the wrong magnetic order, or give one to a crystal that really has none.", "With a U, an order of the d orbitals can distort a crystal far more than it really does."], "values": {"band_gap_eV": 1.96, "gap_type": "indirect", "valence_top_at": "zone-boundary point k = (0, 0.5, 0)", "conduction_bottom_at": "zone-boundary point k = (0.5, 0, 0)", "least_direct_gap_eV": 2.01, "least_direct_gap_at": "zone-boundary point k = (0.5, 0, 0)", "sizes_of_the_largest_moments_within_atomic_spheres_μB": {"Mn": 3.33}}, "structure": {"cell": {"a": 4.903, "b": 4.965, "c": 13.344, "alpha": 89.39, "beta": 88.32, "gamma": 60.89}, "sites": [["Mn", "1a", 0, 0, 0], ["Mn", "1b", 0, 0, 0.5], ["Mn", "2i", 0.3307, 0.3571, 0.3284], ["Mn", "2i", 0.3514, 0.3518, 0.828], ["O", "2i", 0.3497, 0.6369, 0.2543], ["F", "2i", 0.0019, 0.6224, 0.7398], ["F", "2i", 0.0419, 0.6657, 0.4182], ["F", "2i", 0.0709, 0.3067, 0.9111], ["F", "2i", 0.2779, 0.056, 0.42], ["F", "2i", 0.302, 0.6907, 0.9176], ["F", "2i", 0.3102, 0.9565, 0.0867], ["F", "2i", 0.3579, 0.6957, 0.5885], ["F", "2i", 0.3982, 0.9739, 0.745]], "relaxed_in": "r²SCAN+U (U = 1.7 eV on Mn)", "starting_structure": "a calculated one from the Materials Project"}, "ground_state": {"method": "r²SCAN+U", "program": "dft", "energy_above_hull_meV_per_atom": 55, "band_gap_eV": 0.48, "magnetic_order": "ferromagnetic"}, "notes_on_the_results": {"notes": ["Both edges belong to the majority spin.", "The remaining notes are on the crystal's structure and ground state.", "The crystal's relaxation began in space group C2/c with 24 atoms in the primitive cell, and didn't keep that symmetry."]}, "run_times": {"this_property": ["HSE06 single point with band energies (24 atoms, 32 k-points, bands at 6 k-points, spin-polarised): 2.2 min on 16 vCPUs (Intel Xeon)."]}}